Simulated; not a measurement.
{"formula": "Cu2SiO3", "space_group": "Imm2", "property": "elastic stiffness", "method": {"name": "r²SCAN, from the stresses under small strains with the atoms relaxed, at 0 K", "program": "dft", "known_error": "In our tests of r²SCAN on semiconductors and insulators without moments, the bulk modulus was typically 6% from the measured one (167 crystals), and the shear modulus 4%, mostly too high (57)."}, "notes": ["The remaining notes are on the crystal's structure and ground state.", "r²SCAN binds monovalent Cu in oxides too weakly against divalent Cu and the metal, by about 0.1 eV for each Cu atom in our test against measurement. So it makes Cu₂O unstable against CuO and Cu, though the real one is stable.", "r²SCAN puts Cu's and Ag's filled d levels too high, so such a compound's gap is typically 0.8 to 1.5 eV too narrow, and can close."], "caution": "Some of these results are doubtful; see the notes after them.", "structure": {"cell": {"a": 2.834, "b": 10.689, "c": 4.382}, "sites": [["Cu", "4d", 0, 0.278, 0], ["Si", "2a", 0, 0, 0.0418], ["O", "2b", 0, 0.5, 0.341], ["O", "4d", 0, 0.1264, 0.2458]], "relaxed_in": "r²SCAN", "starting_structure": "a guess, made by putting other elements into a known structure and scaling its cell"}, "values": {"bulk_modulus_GPa": null, "shear_modulus_GPa": null, "young_modulus_GPa": null, "poisson_ratio": null, "elastically_stable": null, "elastic_constants_GPa": null, "density_g_per_cm3": 5.08}, "ground_state": {"method": "r²SCAN", "program": "dft", "energy_above_hull_meV_per_atom": 231, "magnetic_order": "none"}, "notes_on_the_results": {"notes": ["A strain of about 1% moves atoms by up to 0.37 Å, and that cell ends about 19 meV per atom below the relaxed crystal. So the crystal is unstable, or only a small barrier keeps it from a lower structure, and there are no reliable elastic constants. Atoms of the site Cu move furthest, one of them roughly along a, under the strain ε₂ = +1%, ε₅ = +1.5% (x along a and y in the plane of a and b).", "A linear fit to the stresses all the same gives, in GPa, C₁₁ = 253, C₁₂ = 44.8, C₁₃ = 48.8, C₂₂ = 231, C₂₃ = 75.4, C₃₃ = 73.3, C₄₄ = 26.2, C₅₅ = −63.3, C₆₆ = 30.1 (atoms relaxed under strains of about 1%, x along a and y in the plane of a and b). By those the crystal would be mechanically unstable. These numbers may be far off, and don't count as results.", "That fit includes the lower structure's stress, so its numbers aren't this crystal's.", "The remaining notes are on the crystal's structure and ground state.", "The crystal's relaxation moved far from the starting structure."]}, "run_times": {"this_property": ["r²SCAN relaxation in a fixed cell for the elastic constants, 6 runs (6 atoms, 768 k-points): from 21 s (5 steps) to 44 s (9 steps) on 16 vCPUs (AMD EPYC), summing to 3.0 min."]}}